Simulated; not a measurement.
{"formula": "MnAu2Zn6", "space_group": "C2/m", "property": "plasma frequency and Fermi velocity", "method": {"name": "r²SCAN", "program": "The DFT code and BoltzTraP2 26.3.1", "known_error": "In our tests on 28 metals, its plasma frequencies missed the measured ones by 13% in the median and were mostly too high, most of all in the magnets Fe and FeSn, at 1.7 and 2.6 times the measured."}, "notes": ["BoltzTraP2 interpolated the bands from 4730 irreducible k-points. The sums over the Fermi surface are at 300 K, without spin–orbit coupling. The plasma frequency is Drude's, unscreened. All electrons are taken to have one mean free path λ, which isn't calculated. Correlations that make electrons heavier are left out.", "These are the figures of the magnetic order that is given, and can change much with that order.", "The remaining notes are on the crystal's structure and ground state.", "r²SCAN can give a metal moments that are too large, or that the real one lacks, and can choose the wrong order."], "values": {"plasma_frequency_eV": 5.52, "rms_fermi_velocity_1e5_m_per_s": 7.61, "resistivity_times_mean_free_path_1e-16_ohm_m2": 13.3, "lowest_plasma_frequency_eV": 4.3, "highest_plasma_frequency_eV": 6.44, "resistivity_times_mean_free_path_along_best_axis_1e-16_ohm_m2": 10.3, "resistivity_times_mean_free_path_along_worst_axis_1e-16_ohm_m2": 19.7}, "structure": {"cell": {"a": 11.748, "b": 3.862, "c": 6.344, "beta": 110.81}, "sites": [["Mn", "2a", 0, 0, 0], ["Au", "4i", 0.4399, 0, 0.6754], ["Zn", "4i", 0.1089, 0, 0.6666], ["Zn", "4i", 0.2248, 0, 0.3338], ["Zn", "4i", 0.3283, 0, 1.0022]], "relaxed_in": "r²SCAN", "starting_structure": "a calculated one from the Alexandria database"}, "ground_state": {"method": "r²SCAN", "program": "dft", "energy_above_hull_meV_per_atom": 52, "magnetic_order": "antiferromagnetic"}, "notes_on_the_results": {"notes": ["The plasma frequency is 6.44 eV along b, 5.62 at 14° from a and 4.30 at 14° from the normal to the ab plane, with a root mean square of 5.52. On their own k-mesh, these sums have 0.30 states per eV and atom at the Fermi level.", "The resistivity times λ is 10.3 × 10⁻¹⁶ Ω m² along b, 12.8 at 14° from a and 19.7 at 14° from the normal to the ab plane, with a harmonic mean of 13.3."]}, "run_times": {"this_property": ["r²SCAN single point with band energies, 22 runs (18 atoms, 432 k-points, spin-polarised): from 42 s (bands at 82 k-points) to 1.9 min (bands at 320 k-points) on 16 vCPUs (AMD EPYC), summing to 28 min.", "BoltzTraP2, band interpolation and Boltzmann transport, 4 runs (18 atoms): from 9 s (18 bands, 82 irreducible k-points) to 30 s (20 bands, 1,675 irreducible k-points) on 4 vCPUs (AMD EPYC), summing to 68 s.", "BoltzTraP2, band interpolation and Boltzmann transport (18 atoms, 20 bands, 4,730 irreducible k-points): 66 s on 32 vCPUs (Intel Xeon).", "Together these used 8.2 vCPU-hours."]}}